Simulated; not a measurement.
{"formula": "Ba6MgAl", "space_group": "I4/mmm", "property": "orbital make-up of the electronic states", "method": {"name": "r²SCAN, with Löwdin's projections of the states", "program": "our DFT code", "known_error": "In our tests on 61 crystals, our DFT code and VASP agreed within 0.05 eV on a centre and 1 point on a share nine times in ten, but another choice of orbitals often changes a share by 10 to 60% of itself, and typically moves a centre by 0.1 eV, or by 0.3 for an early metal's d and 0.7 for a metal's p."}, "notes": ["Our DFT code projects the states on free atoms' orbitals, made orthogonal by Löwdin's method, and our own script averages over energy, so counts and shares are approximate."], "caution": "The crystal's structure or ground state is in some doubt; see the notes after the results.", "values": {"filled_shells": null, "shares_at_the_fermi_level_percent": null}, "structure": {"cell": {"a": 6.01, "c": 23.424}, "sites": [["Ba", "4e", 0, 0, 0.2497], ["Ba", "8g", 0, 0.5, 0.0896], ["Mg", "2a", 0, 0, 0], ["Al", "2b", 0, 0, 0.5]], "relaxed_in": "r²SCAN", "starting_structure": "a calculated one from the Alexandria database"}, "ground_state": {"method": "r²SCAN", "program": "our DFT code", "energy_above_hull_meV_per_atom": 24, "magnetic_order": "antiferromagnetic"}, "notes_on_the_results": {"notes": ["A run for this analysis departs from the ground state's: the energy differs by over 25 meV per atom. So one of the two isn't converged, or they are in different states. For that reason its figures, which follow, don't count as the crystal's values. Filled states per atom, of the shells that this analysis covers, with their centre, and in brackets their mean energies around the 10% and the 90% mark: Ba 5p, 6.0 electrons at −14.59 eV (−15.00 to −14.29); Al 3p, 3.3 electrons at −0.86 eV (−2.89 to −0.25). Energies are from the Fermi level, and states are counted down to −17 eV. A shell may have gaps between its marks, and a little weight in a distant band can pull either one far out.", "A run for this analysis departs from the ground state's: the energy differs by over 25 meV per atom. So one of the two isn't converged, or they are in different states. For that reason its figures, which follow, don't count as the crystal's values. States at the Fermi level, per eV and per atom of each element: Ba 5d 0.573 and Al 3p 0.396. So the states there are 74% Ba 5d, 9% Al 3p and 17% in other orbitals. The d shell of Ba is wide enough to take in part of its neighbours' states, so its share can be too high. All the states, of both spins, per eV and atom: 0.579 at the Fermi level. Below it they average 0.992 over 0.3 eV and 0.957 over 1.5 eV, and above it 1.306 and 1.495. Averaged over about 0.1 eV, the curve that gives those means has 1.123 at its own Fermi level, so the figures at the Fermi level depend much on how the states are smeared and sampled. Within 1.5 eV of the Fermi level, and averaged over about 0.1 eV, that density is highest (2.06) at +1.35 eV. It is lowest (0.52) at −1.25 eV.", "The remaining notes are on the crystal's structure and ground state.", "DFT often gives a metal weak moments that the real one lacks, so this one's may not be real."]}, "run_times": {"this_property": ["Our DFT code, r²SCAN single point with density of states, 8 runs (16 atoms, 363-point k-mesh for the density of states, spin-polarised): from 3.9 min (108 k-points) to 8.2 min (243 k-points) on 16 vCPUs (AMD EPYC), summing to 41 min.", "Of these, the runs added for the analysis of the shells (methods run: r²SCAN) used 5.2 vCPU-hours.", "Of these, the runs added for the analysis of the Fermi level (methods run: r²SCAN) used 5.7 vCPU-hours.", "A calculation may also rest on runs that weren't added for it."]}}